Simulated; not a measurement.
{"series": "on several surfaces: MeOH replaces a surface NH₂ with OMe, releasing NH₃", "what_changes": "the surface", "about": "These values are gathered from the members' own records, and the series may have further members that aren't given here. A pair of members is compared in the methods that have both. The methods disagree on it if two put it in opposite orders, each by more than any stated margin, and it's otherwise too close to tell if one is within that margin. Signs are counted likewise. A percentage is null where the mean size is within the margin. Agreement between methods doesn't show that they're right.", "quantities": [{"quantity": "the barrier from the lowest earlier minimum on the surface to the saddle, in eV", "methods_and_checks": [{"for": ["AlN(10-10), with one NH₂ on each top Al and one H on each top N", "GaN(10-10), with one NH₂ on each top Ga and one H on each top N", "amorphous Si₂N₂O with 1.7 NH₂, 3.4 OH and 3.4 NH per nm²", "amorphous Si₃N₄ with 4.3 NH₂ and 4.3 NH per nm²"], "about": "Plane-wave PAW DFT on slabs in VASP 6.6.1, with no zero-point terms. A learned potential proposed the structures, r²SCAN+rVV10 converged them, and any other method is a single point on those. This sort of step hasn't been checked against measurements. Where 17 of our saddles' energies from the gas were set against experiments, mostly for small molecules on silicon and metals, r²SCAN+rVV10 was off by 0.38 eV on average (70% of their mean size), and too low in 16. On the same structures the error was 0.30 eV (55%) in rev-vdW-DF2, 0.28 eV (51%) in RPBE. These checks, and any counts of repeated searches, are from calculations in our DFT code, another code. On our DFT code's structures for 81 cases, VASP's barriers and energies differed from that code's by a mean 0.016 eV in r²SCAN+rVV10 (1.4% of their mean size), by 0.009 eV or less in HSE06-D3(BJ) and RPBE (under 1%), and by 0.031 eV in rev-vdW-DF2 (3%). In the 38 quickest of 64 cases that were repeated whole, r²SCAN+rVV10's values differed by a median 0.013 eV (1%). But three of those searches ended with another path or site, and had values up to fourfold, or 1.5 eV, apart. RPBE has no dispersion term, so can put a state that dispersion binds, as it does a large adsorbed molecule, far too high. The methods' agreement is therefore also counted without it."}, {"for": ["Si(100)-(2×1), with one NH₂ and one H on each dimer, and every NH₂ on the same side of the row", "α-cristobalite SiO₂(101) with 4.9 NH₂ per nm²", "β-Si₃N₄(0001) with 6.0 NH₂ and 6.0 NH per nm²"], "about": "Plane-wave PAW DFT on slabs in VASP 6.6.1, with no zero-point terms. A learned potential proposed the structures, r²SCAN+rVV10 converged them, and any other method is a single point on those. This sort of step hasn't been checked against measurements. Where 17 of our saddles' energies from the gas were set against experiments, mostly for small molecules on silicon and metals, r²SCAN+rVV10 was off by 0.38 eV on average (70% of their mean size), and too low in 16. On the same structures the error was 0.30 eV (55%) in rev-vdW-DF2, 0.28 eV (51%) in RPBE. These checks, and any counts of repeated searches, are from calculations in our DFT code, another code. On our DFT code's structures for 81 cases, VASP's barriers and energies differed from that code's by a mean 0.016 eV in r²SCAN+rVV10 (1.4% of their mean size), by 0.009 eV or less in HSE06-D3(BJ) and RPBE (under 1%), and by 0.031 eV in rev-vdW-DF2 (3%). In the 38 quickest of 64 cases that were repeated whole, r²SCAN+rVV10's values differed by a median 0.013 eV (1%). But three of those searches ended with another path or site, and had values up to fourfold, or 1.5 eV, apart. RPBE has no dispersion term, so can put a state that dispersion binds, as it does a large adsorbed molecule, far too high. The methods' agreement is therefore also counted without it. A value “on a cluster” is a hybrid's on the slab, corrected to the named method on a cluster that is cut from it, and so isn't independent of that hybrid's."}], "members": [{"member": "AlN(10-10), with one NH₂ on each top Al and one H on each top N", "r²SCAN+rVV10": 0.96, "HSE06-D3(BJ)": 0.98, "rev-vdW-DF2": 0.9, "RPBE": 1.17}, {"member": "GaN(10-10), with one NH₂ on each top Ga and one H on each top N", "r²SCAN+rVV10": 0.97, "HSE06-D3(BJ)": 1.04, "rev-vdW-DF2": 0.95, "RPBE": 1.2}, {"member": "Si(100)-(2×1), with one NH₂ and one H on each dimer, and every NH₂ on the same side of the row", "r²SCAN+rVV10": 0.97, "CCSD(T) on a cluster": 1.13, "HSE06-D3(BJ)": 1.06, "rev-vdW-DF2": 0.87, "RPBE": 1.23, "ωB97M-V on a cluster": 1.07}, {"member": "amorphous Si₂N₂O with 1.7 NH₂, 3.4 OH and 3.4 NH per nm²", "note": "It lies at whichever site of one amorphous patch its own search chose, so a difference from another member can be that of their sites.", "r²SCAN+rVV10": 1.3, "HSE06-D3(BJ)": 1.36, "rev-vdW-DF2": 1.25, "RPBE": 1.58}, {"member": "amorphous Si₃N₄ with 4.3 NH₂ and 4.3 NH per nm²", "note": "Only a part of the step has a saddle."}, {"member": "α-cristobalite SiO₂(101) with 4.9 NH₂ per nm²", "r²SCAN+rVV10": 1.29, "CCSD(T) on a cluster": 1.47, "HSE06-D3(BJ)": 1.35, "rev-vdW-DF2": 1.22, "RPBE": 1.42, "ωB97M-V on a cluster": 1.39}, {"member": "β-Si₃N₄(0001) with 6.0 NH₂ and 6.0 NH per nm²", "r²SCAN+rVV10": 1.49, "CCSD(T) on a cluster": 1.61, "HSE06-D3(BJ)": 1.61, "rev-vdW-DF2": 1.48, "RPBE": 1.93, "ωB97M-V on a cluster": 1.55}], "agreement": {"margin": 0.03, "all methods but RPBE and CCSD(T) on a cluster and ωB97M-V on a cluster": {"on_each_member's_sign": {"agree": 6, "disagree": 0}, "on_each_pair's_order": {"agree": 11, "disagree": 0, "too_close_to_tell": 4}}, "all methods": {"on_each_member's_sign": {"agree": 6, "disagree": 0}, "on_each_pair's_order": {"agree": 11, "disagree": 0, "too_close_to_tell": 4}}, "HSE06-D3(BJ) against r²SCAN+rVV10": {"on_each_member's_sign": {"agree": 6, "disagree": 0}, "on_each_pair's_order": {"agree": 11, "disagree": 0, "too_close_to_tell": 4}, "mean_difference": 0.07, "mean_absolute_difference_as_percent_of_the_mean_size": 6.0, "mean_absolute_difference_in_changes_between_members_as_percent_of_their_mean_size": 15.2}, "rev-vdW-DF2 against r²SCAN+rVV10": {"on_each_member's_sign": {"agree": 6, "disagree": 0}, "on_each_pair's_order": {"agree": 11, "disagree": 0, "too_close_to_tell": 4}, "mean_difference": -0.0517, "mean_absolute_difference_as_percent_of_the_mean_size": 4.4, "mean_absolute_difference_in_changes_between_members_as_percent_of_their_mean_size": 15.4}, "RPBE against r²SCAN+rVV10": {"on_each_member's_sign": {"agree": 6, "disagree": 0}, "on_each_pair's_order": {"agree": 11, "disagree": 0, "too_close_to_tell": 4}, "mean_difference": 0.258, "mean_absolute_difference_as_percent_of_the_mean_size": 22.2, "mean_absolute_difference_in_changes_between_members_as_percent_of_their_mean_size": 45.2}, "CCSD(T) on a cluster against r²SCAN+rVV10": {"on_each_member's_sign": {"agree": 3, "disagree": 0}, "on_each_pair's_order": {"agree": 3, "disagree": 0}, "mean_difference": 0.153, "mean_absolute_difference_as_percent_of_the_mean_size": 12.3, "mean_absolute_difference_in_changes_between_members_as_percent_of_their_mean_size": 11.5}, "ωB97M-V on a cluster against r²SCAN+rVV10": {"on_each_member's_sign": {"agree": 3, "disagree": 0}, "on_each_pair's_order": {"agree": 3, "disagree": 0}, "mean_difference": 0.0867, "mean_absolute_difference_as_percent_of_the_mean_size": 6.9, "mean_absolute_difference_in_changes_between_members_as_percent_of_their_mean_size": 7.7}}}, {"quantity": "the largest rise on the whole way from the reactants to the products, any desorption included, in eV", "methods_and_checks": [{"for": ["AlN(10-10), with one NH₂ on each top Al and one H on each top N", "GaN(10-10), with one NH₂ on each top Ga and one H on each top N", "amorphous Si₂N₂O with 1.7 NH₂, 3.4 OH and 3.4 NH per nm²", "amorphous Si₃N₄ with 4.3 NH₂ and 4.3 NH per nm²"], "about": "Plane-wave PAW DFT on slabs in VASP 6.6.1, with no zero-point terms. A learned potential proposed the structures, r²SCAN+rVV10 converged them, and any other method is a single point on those. This sort of step hasn't been checked against measurements. Where 17 of our saddles' energies from the gas were set against experiments, mostly for small molecules on silicon and metals, r²SCAN+rVV10 was off by 0.38 eV on average (70% of their mean size), and too low in 16. On the same structures the error was 0.30 eV (55%) in rev-vdW-DF2, 0.28 eV (51%) in RPBE. These checks, and any counts of repeated searches, are from calculations in our DFT code, another code. On our DFT code's structures for 81 cases, VASP's barriers and energies differed from that code's by a mean 0.016 eV in r²SCAN+rVV10 (1.4% of their mean size), by 0.009 eV or less in HSE06-D3(BJ) and RPBE (under 1%), and by 0.031 eV in rev-vdW-DF2 (3%). In the 38 quickest of 64 cases that were repeated whole, r²SCAN+rVV10's values differed by a median 0.013 eV (1%). But three of those searches ended with another path or site, and had values up to fourfold, or 1.5 eV, apart. RPBE has no dispersion term, so can put a state that dispersion binds, as it does a large adsorbed molecule, far too high. The methods' agreement is therefore also counted without it."}, {"for": ["Si(100)-(2×1), with one NH₂ and one H on each dimer, and every NH₂ on the same side of the row", "α-cristobalite SiO₂(101) with 4.9 NH₂ per nm²", "β-Si₃N₄(0001) with 6.0 NH₂ and 6.0 NH per nm²"], "about": "Plane-wave PAW DFT on slabs in VASP 6.6.1, with no zero-point terms. A learned potential proposed the structures, r²SCAN+rVV10 converged them, and any other method is a single point on those. This sort of step hasn't been checked against measurements. Where 17 of our saddles' energies from the gas were set against experiments, mostly for small molecules on silicon and metals, r²SCAN+rVV10 was off by 0.38 eV on average (70% of their mean size), and too low in 16. On the same structures the error was 0.30 eV (55%) in rev-vdW-DF2, 0.28 eV (51%) in RPBE. These checks, and any counts of repeated searches, are from calculations in our DFT code, another code. On our DFT code's structures for 81 cases, VASP's barriers and energies differed from that code's by a mean 0.016 eV in r²SCAN+rVV10 (1.4% of their mean size), by 0.009 eV or less in HSE06-D3(BJ) and RPBE (under 1%), and by 0.031 eV in rev-vdW-DF2 (3%). In the 38 quickest of 64 cases that were repeated whole, r²SCAN+rVV10's values differed by a median 0.013 eV (1%). But three of those searches ended with another path or site, and had values up to fourfold, or 1.5 eV, apart. RPBE has no dispersion term, so can put a state that dispersion binds, as it does a large adsorbed molecule, far too high. The methods' agreement is therefore also counted without it. A value “on a cluster” is a hybrid's on the slab, corrected to the named method on a cluster that is cut from it, and so isn't independent of that hybrid's."}], "members": [{"member": "AlN(10-10), with one NH₂ on each top Al and one H on each top N", "r²SCAN+rVV10": 0.96, "HSE06-D3(BJ)": 0.98, "rev-vdW-DF2": 0.9, "RPBE": 1.17}, {"member": "GaN(10-10), with one NH₂ on each top Ga and one H on each top N", "r²SCAN+rVV10": 0.97, "HSE06-D3(BJ)": 1.04, "rev-vdW-DF2": 0.95, "RPBE": 1.2}, {"member": "Si(100)-(2×1), with one NH₂ and one H on each dimer, and every NH₂ on the same side of the row", "r²SCAN+rVV10": 0.97, "CCSD(T) on a cluster": 1.13, "HSE06-D3(BJ)": 1.06, "rev-vdW-DF2": 0.87, "RPBE": 1.23, "ωB97M-V on a cluster": 1.07}, {"member": "amorphous Si₂N₂O with 1.7 NH₂, 3.4 OH and 3.4 NH per nm²", "note": "It lies at whichever site of one amorphous patch its own search chose, so a difference from another member can be that of their sites.", "r²SCAN+rVV10": 1.3, "HSE06-D3(BJ)": 1.36, "rev-vdW-DF2": 1.25, "RPBE": 1.58}, {"member": "amorphous Si₃N₄ with 4.3 NH₂ and 4.3 NH per nm²", "note": "Its own record lists a doubt. One of its bonds parts where no saddle was located, so its value may be too low. It lies at whichever site of one amorphous patch its own search chose, so a difference from another member can be that of their sites.", "r²SCAN+rVV10": 1.43, "HSE06-D3(BJ)": 1.53, "rev-vdW-DF2": 1.37, "RPBE": 1.69}, {"member": "α-cristobalite SiO₂(101) with 4.9 NH₂ per nm²", "r²SCAN+rVV10": 1.29, "CCSD(T) on a cluster": 1.47, "HSE06-D3(BJ)": 1.35, "rev-vdW-DF2": 1.22, "RPBE": 1.42, "ωB97M-V on a cluster": 1.39}, {"member": "β-Si₃N₄(0001) with 6.0 NH₂ and 6.0 NH per nm²", "r²SCAN+rVV10": 1.49, "CCSD(T) on a cluster": 1.61, "HSE06-D3(BJ)": 1.61, "rev-vdW-DF2": 1.48, "RPBE": 1.93, "ωB97M-V on a cluster": 1.55}], "agreement": {"margin": 0.03, "all methods but RPBE and CCSD(T) on a cluster and ωB97M-V on a cluster": {"on_each_member's_sign": {"agree": 7, "disagree": 0}, "on_each_pair's_order": {"agree": 17, "disagree": 0, "too_close_to_tell": 4}}, "all methods": {"on_each_member's_sign": {"agree": 7, "disagree": 0}, "on_each_pair's_order": {"agree": 17, "disagree": 0, "too_close_to_tell": 4}}, "HSE06-D3(BJ) against r²SCAN+rVV10": {"on_each_member's_sign": {"agree": 7, "disagree": 0}, "on_each_pair's_order": {"agree": 17, "disagree": 0, "too_close_to_tell": 4}, "mean_difference": 0.0743, "mean_absolute_difference_as_percent_of_the_mean_size": 6.2, "mean_absolute_difference_in_changes_between_members_as_percent_of_their_mean_size": 14.4}, "rev-vdW-DF2 against r²SCAN+rVV10": {"on_each_member's_sign": {"agree": 7, "disagree": 0}, "on_each_pair's_order": {"agree": 17, "disagree": 0, "too_close_to_tell": 4}, "mean_difference": -0.0529, "mean_absolute_difference_as_percent_of_the_mean_size": 4.4, "mean_absolute_difference_in_changes_between_members_as_percent_of_their_mean_size": 13.4}, "RPBE against r²SCAN+rVV10": {"on_each_member's_sign": {"agree": 7, "disagree": 0}, "on_each_pair's_order": {"agree": 17, "disagree": 0, "too_close_to_tell": 4}, "mean_difference": 0.259, "mean_absolute_difference_as_percent_of_the_mean_size": 21.5, "mean_absolute_difference_in_changes_between_members_as_percent_of_their_mean_size": 38.7}, "CCSD(T) on a cluster against r²SCAN+rVV10": {"on_each_member's_sign": {"agree": 3, "disagree": 0}, "on_each_pair's_order": {"agree": 3, "disagree": 0}, "mean_difference": 0.153, "mean_absolute_difference_as_percent_of_the_mean_size": 12.3, "mean_absolute_difference_in_changes_between_members_as_percent_of_their_mean_size": 11.5}, "ωB97M-V on a cluster against r²SCAN+rVV10": {"on_each_member's_sign": {"agree": 3, "disagree": 0}, "on_each_pair's_order": {"agree": 3, "disagree": 0}, "mean_difference": 0.0867, "mean_absolute_difference_as_percent_of_the_mean_size": 6.9, "mean_absolute_difference_in_changes_between_members_as_percent_of_their_mean_size": 7.7}}}, {"quantity": "the saddle's energy from the gas, in eV", "methods_and_checks": [{"for": ["AlN(10-10), with one NH₂ on each top Al and one H on each top N", "GaN(10-10), with one NH₂ on each top Ga and one H on each top N", "amorphous Si₂N₂O with 1.7 NH₂, 3.4 OH and 3.4 NH per nm²", "amorphous Si₃N₄ with 4.3 NH₂ and 4.3 NH per nm²"], "about": "Plane-wave PAW DFT on slabs in VASP 6.6.1, with no zero-point terms. A learned potential proposed the structures, r²SCAN+rVV10 converged them, and any other method is a single point on those. This sort of step hasn't been checked against measurements. Where 17 of our saddles' energies from the gas were set against experiments, mostly for small molecules on silicon and metals, r²SCAN+rVV10 was off by 0.38 eV on average (70% of their mean size), and too low in 16. On the same structures the error was 0.30 eV (55%) in rev-vdW-DF2, 0.28 eV (51%) in RPBE. These checks, and any counts of repeated searches, are from calculations in our DFT code, another code. On our DFT code's structures for 81 cases, VASP's barriers and energies differed from that code's by a mean 0.016 eV in r²SCAN+rVV10 (1.4% of their mean size), by 0.009 eV or less in HSE06-D3(BJ) and RPBE (under 1%), and by 0.031 eV in rev-vdW-DF2 (3%). In the 38 quickest of 64 cases that were repeated whole, r²SCAN+rVV10's values differed by a median 0.013 eV (1%). But three of those searches ended with another path or site, and had values up to fourfold, or 1.5 eV, apart. RPBE has no dispersion term, so can put a state that dispersion binds, as it does a large adsorbed molecule, far too high. The methods' agreement is therefore also counted without it."}, {"for": ["Si(100)-(2×1), with one NH₂ and one H on each dimer, and every NH₂ on the same side of the row", "α-cristobalite SiO₂(101) with 4.9 NH₂ per nm²", "β-Si₃N₄(0001) with 6.0 NH₂ and 6.0 NH per nm²"], "about": "Plane-wave PAW DFT on slabs in VASP 6.6.1, with no zero-point terms. A learned potential proposed the structures, r²SCAN+rVV10 converged them, and any other method is a single point on those. This sort of step hasn't been checked against measurements. Where 17 of our saddles' energies from the gas were set against experiments, mostly for small molecules on silicon and metals, r²SCAN+rVV10 was off by 0.38 eV on average (70% of their mean size), and too low in 16. On the same structures the error was 0.30 eV (55%) in rev-vdW-DF2, 0.28 eV (51%) in RPBE. These checks, and any counts of repeated searches, are from calculations in our DFT code, another code. On our DFT code's structures for 81 cases, VASP's barriers and energies differed from that code's by a mean 0.016 eV in r²SCAN+rVV10 (1.4% of their mean size), by 0.009 eV or less in HSE06-D3(BJ) and RPBE (under 1%), and by 0.031 eV in rev-vdW-DF2 (3%). In the 38 quickest of 64 cases that were repeated whole, r²SCAN+rVV10's values differed by a median 0.013 eV (1%). But three of those searches ended with another path or site, and had values up to fourfold, or 1.5 eV, apart. RPBE has no dispersion term, so can put a state that dispersion binds, as it does a large adsorbed molecule, far too high. The methods' agreement is therefore also counted without it. A value “on a cluster” is a hybrid's on the slab, corrected to the named method on a cluster that is cut from it, and so isn't independent of that hybrid's."}], "members": [{"member": "AlN(10-10), with one NH₂ on each top Al and one H on each top N", "r²SCAN+rVV10": 0.35, "HSE06-D3(BJ)": 0.41, "rev-vdW-DF2": 0.35, "RPBE": 1.14}, {"member": "GaN(10-10), with one NH₂ on each top Ga and one H on each top N", "r²SCAN+rVV10": 0.29, "HSE06-D3(BJ)": 0.4, "rev-vdW-DF2": 0.34, "RPBE": 1.09}, {"member": "Si(100)-(2×1), with one NH₂ and one H on each dimer, and every NH₂ on the same side of the row", "r²SCAN+rVV10": 0.37, "CCSD(T) on a cluster": 0.58, "HSE06-D3(BJ)": 0.47, "rev-vdW-DF2": 0.27, "RPBE": 1.05, "ωB97M-V on a cluster": 0.51}, {"member": "amorphous Si₂N₂O with 1.7 NH₂, 3.4 OH and 3.4 NH per nm²", "note": "It lies at whichever site of one amorphous patch its own search chose, so a difference from another member can be that of their sites.", "r²SCAN+rVV10": 0.32, "HSE06-D3(BJ)": 0.43, "rev-vdW-DF2": 0.31, "RPBE": 1.15}, {"member": "amorphous Si₃N₄ with 4.3 NH₂ and 4.3 NH per nm²", "note": "Only a part of the step has a saddle."}, {"member": "α-cristobalite SiO₂(101) with 4.9 NH₂ per nm²", "r²SCAN+rVV10": 0.67, "CCSD(T) on a cluster": 0.91, "HSE06-D3(BJ)": 0.77, "rev-vdW-DF2": 0.66, "RPBE": 1.34, "ωB97M-V on a cluster": 0.83}, {"member": "β-Si₃N₄(0001) with 6.0 NH₂ and 6.0 NH per nm²", "r²SCAN+rVV10": 0.98, "CCSD(T) on a cluster": 1.18, "HSE06-D3(BJ)": 1.14, "rev-vdW-DF2": 1.02, "RPBE": 1.82, "ωB97M-V on a cluster": 1.12}], "agreement": {"margin": 0.03, "all methods but RPBE and CCSD(T) on a cluster and ωB97M-V on a cluster": {"on_each_member's_sign": {"agree": 6, "disagree": 0}, "on_each_pair's_order": {"agree": 9, "disagree": 3, "too_close_to_tell": 3}}, "all methods": {"on_each_member's_sign": {"agree": 6, "disagree": 0}, "on_each_pair's_order": {"agree": 9, "disagree": 3, "too_close_to_tell": 3}}, "HSE06-D3(BJ) against r²SCAN+rVV10": {"on_each_member's_sign": {"agree": 6, "disagree": 0}, "on_each_pair's_order": {"agree": 11, "disagree": 0, "too_close_to_tell": 4}, "mean_difference": 0.107, "mean_absolute_difference_as_percent_of_the_mean_size": 21.5, "mean_absolute_difference_in_changes_between_members_as_percent_of_their_mean_size": 11.9}, "rev-vdW-DF2 against r²SCAN+rVV10": {"on_each_member's_sign": {"agree": 6, "disagree": 0}, "on_each_pair's_order": {"agree": 9, "disagree": 2, "too_close_to_tell": 4}, "mean_difference": -0.005, "mean_absolute_difference_as_percent_of_the_mean_size": 7.0, "mean_absolute_difference_in_changes_between_members_as_percent_of_their_mean_size": 20.1}, "RPBE against r²SCAN+rVV10": {"on_each_member's_sign": {"agree": 6, "disagree": 0}, "on_each_pair's_order": {"agree": 10, "disagree": 2, "too_close_to_tell": 3}, "mean_difference": 0.768, "mean_absolute_difference_as_percent_of_the_mean_size": 154.7, "mean_absolute_difference_in_changes_between_members_as_percent_of_their_mean_size": 29.0}, "CCSD(T) on a cluster against r²SCAN+rVV10": {"on_each_member's_sign": {"agree": 3, "disagree": 0}, "on_each_pair's_order": {"agree": 3, "disagree": 0}, "mean_difference": 0.217, "mean_absolute_difference_as_percent_of_the_mean_size": 32.2, "mean_absolute_difference_in_changes_between_members_as_percent_of_their_mean_size": 6.6}, "ωB97M-V on a cluster against r²SCAN+rVV10": {"on_each_member's_sign": {"agree": 3, "disagree": 0}, "on_each_pair's_order": {"agree": 3, "disagree": 0}, "mean_difference": 0.147, "mean_absolute_difference_as_percent_of_the_mean_size": 21.8, "mean_absolute_difference_in_changes_between_members_as_percent_of_their_mean_size": 3.3}}}, {"quantity": "the adsorption energy, in eV", "methods_and_checks": [{"for": ["AlN(10-10), with one NH₂ on each top Al and one H on each top N", "GaN(10-10), with one NH₂ on each top Ga and one H on each top N", "amorphous Si₂N₂O with 1.7 NH₂, 3.4 OH and 3.4 NH per nm²", "amorphous Si₃N₄ with 4.3 NH₂ and 4.3 NH per nm²"], "about": "Plane-wave PAW DFT on slabs in VASP 6.6.1, with no zero-point terms. A learned potential proposed the structures, r²SCAN+rVV10 converged them, and any other method is a single point on those. This sort of step hasn't been checked against measurements. Where 17 of our saddles' energies from the gas were set against experiments, mostly for small molecules on silicon and metals, r²SCAN+rVV10 was off by 0.38 eV on average (70% of their mean size), and too low in 16. On the same structures the error was 0.30 eV (55%) in rev-vdW-DF2, 0.28 eV (51%) in RPBE. These checks, and any counts of repeated searches, are from calculations in our DFT code, another code. On our DFT code's structures for 81 cases, VASP's barriers and energies differed from that code's by a mean 0.016 eV in r²SCAN+rVV10 (1.4% of their mean size), by 0.009 eV or less in HSE06-D3(BJ) and RPBE (under 1%), and by 0.031 eV in rev-vdW-DF2 (3%). In the 38 quickest of 64 cases that were repeated whole, r²SCAN+rVV10's values differed by a median 0.013 eV (1%). But three of those searches ended with another path or site, and had values up to fourfold, or 1.5 eV, apart. RPBE has no dispersion term, so can put a state that dispersion binds, as it does a large adsorbed molecule, far too high. The methods' agreement is therefore also counted without it."}, {"for": ["Si(100)-(2×1), with one NH₂ and one H on each dimer, and every NH₂ on the same side of the row", "α-cristobalite SiO₂(101) with 4.9 NH₂ per nm²", "β-Si₃N₄(0001) with 6.0 NH₂ and 6.0 NH per nm²"], "about": "Plane-wave PAW DFT on slabs in VASP 6.6.1, with no zero-point terms. A learned potential proposed the structures, r²SCAN+rVV10 converged them, and any other method is a single point on those. This sort of step hasn't been checked against measurements. Where 17 of our saddles' energies from the gas were set against experiments, mostly for small molecules on silicon and metals, r²SCAN+rVV10 was off by 0.38 eV on average (70% of their mean size), and too low in 16. On the same structures the error was 0.30 eV (55%) in rev-vdW-DF2, 0.28 eV (51%) in RPBE. These checks, and any counts of repeated searches, are from calculations in our DFT code, another code. On our DFT code's structures for 81 cases, VASP's barriers and energies differed from that code's by a mean 0.016 eV in r²SCAN+rVV10 (1.4% of their mean size), by 0.009 eV or less in HSE06-D3(BJ) and RPBE (under 1%), and by 0.031 eV in rev-vdW-DF2 (3%). In the 38 quickest of 64 cases that were repeated whole, r²SCAN+rVV10's values differed by a median 0.013 eV (1%). But three of those searches ended with another path or site, and had values up to fourfold, or 1.5 eV, apart. RPBE has no dispersion term, so can put a state that dispersion binds, as it does a large adsorbed molecule, far too high. The methods' agreement is therefore also counted without it. A value “on a cluster” is a hybrid's on the slab, corrected to the named method on a cluster that is cut from it, and so isn't independent of that hybrid's."}], "members": [{"member": "AlN(10-10), with one NH₂ on each top Al and one H on each top N", "r²SCAN+rVV10": -0.61, "HSE06-D3(BJ)": -0.56, "rev-vdW-DF2": -0.54, "RPBE": -0.02}, {"member": "GaN(10-10), with one NH₂ on each top Ga and one H on each top N", "r²SCAN+rVV10": -0.69, "HSE06-D3(BJ)": -0.65, "rev-vdW-DF2": -0.61, "RPBE": -0.11}, {"member": "Si(100)-(2×1), with one NH₂ and one H on each dimer, and every NH₂ on the same side of the row", "r²SCAN+rVV10": -0.61, "CCSD(T) on a cluster": -0.56, "HSE06-D3(BJ)": -0.59, "rev-vdW-DF2": -0.6, "RPBE": -0.17, "ωB97M-V on a cluster": -0.56}, {"member": "amorphous Si₂N₂O with 1.7 NH₂, 3.4 OH and 3.4 NH per nm²", "note": "It lies at whichever site of one amorphous patch its own search chose, so a difference from another member can be that of their sites.", "r²SCAN+rVV10": -0.99, "HSE06-D3(BJ)": -0.93, "rev-vdW-DF2": -0.94, "RPBE": -0.43}, {"member": "amorphous Si₃N₄ with 4.3 NH₂ and 4.3 NH per nm²", "note": "Its own record lists a doubt. It lies at whichever site of one amorphous patch its own search chose, so a difference from another member can be that of their sites.", "r²SCAN+rVV10": -0.8, "HSE06-D3(BJ)": -0.77, "rev-vdW-DF2": -0.75, "RPBE": -0.2}, {"member": "α-cristobalite SiO₂(101) with 4.9 NH₂ per nm²", "r²SCAN+rVV10": -0.62, "CCSD(T) on a cluster": -0.55, "HSE06-D3(BJ)": -0.58, "rev-vdW-DF2": -0.56, "RPBE": -0.08, "ωB97M-V on a cluster": -0.56}, {"member": "β-Si₃N₄(0001) with 6.0 NH₂ and 6.0 NH per nm²", "r²SCAN+rVV10": -0.51, "CCSD(T) on a cluster": -0.43, "HSE06-D3(BJ)": -0.47, "rev-vdW-DF2": -0.46, "RPBE": -0.11, "ωB97M-V on a cluster": -0.43}], "agreement": {"margin": 0.03, "all methods but RPBE and CCSD(T) on a cluster and ωB97M-V on a cluster": {"on_each_member's_sign": {"agree": 7, "disagree": 0}, "on_each_pair's_order": {"agree": 17, "disagree": 0, "too_close_to_tell": 4}}, "all methods": {"on_each_member's_sign": {"agree": 6, "disagree": 0, "too_close_to_tell": 1}, "on_each_pair's_order": {"agree": 12, "disagree": 2, "too_close_to_tell": 7}}, "HSE06-D3(BJ) against r²SCAN+rVV10": {"on_each_member's_sign": {"agree": 7, "disagree": 0}, "on_each_pair's_order": {"agree": 18, "disagree": 0, "too_close_to_tell": 3}, "mean_difference": 0.04, "mean_absolute_difference_as_percent_of_the_mean_size": 5.8, "mean_absolute_difference_in_changes_between_members_as_percent_of_their_mean_size": 8.4}, "rev-vdW-DF2 against r²SCAN+rVV10": {"on_each_member's_sign": {"agree": 7, "disagree": 0}, "on_each_pair's_order": {"agree": 17, "disagree": 0, "too_close_to_tell": 4}, "mean_difference": 0.0529, "mean_absolute_difference_as_percent_of_the_mean_size": 7.7, "mean_absolute_difference_in_changes_between_members_as_percent_of_their_mean_size": 13.7}, "RPBE against r²SCAN+rVV10": {"on_each_member's_sign": {"agree": 6, "disagree": 0, "too_close_to_tell": 1}, "on_each_pair's_order": {"agree": 12, "disagree": 2, "too_close_to_tell": 7}, "mean_difference": 0.53, "mean_absolute_difference_as_percent_of_the_mean_size": 76.8, "mean_absolute_difference_in_changes_between_members_as_percent_of_their_mean_size": 49.5}, "CCSD(T) on a cluster against r²SCAN+rVV10": {"on_each_member's_sign": {"agree": 3, "disagree": 0}, "on_each_pair's_order": {"agree": 2, "disagree": 0, "too_close_to_tell": 1}, "mean_difference": 0.0667, "mean_absolute_difference_as_percent_of_the_mean_size": 11.5, "mean_absolute_difference_in_changes_between_members_as_percent_of_their_mean_size": 27.3}, "ωB97M-V on a cluster against r²SCAN+rVV10": {"on_each_member's_sign": {"agree": 3, "disagree": 0}, "on_each_pair's_order": {"agree": 2, "disagree": 0, "too_close_to_tell": 1}, "mean_difference": 0.0633, "mean_absolute_difference_as_percent_of_the_mean_size": 10.9, "mean_absolute_difference_in_changes_between_members_as_percent_of_their_mean_size": 27.3}}}, {"quantity": "the reaction energy, in eV", "methods_and_checks": [{"for": ["AlN(10-10), with one NH₂ on each top Al and one H on each top N", "GaN(10-10), with one NH₂ on each top Ga and one H on each top N", "amorphous Si₂N₂O with 1.7 NH₂, 3.4 OH and 3.4 NH per nm²", "amorphous Si₃N₄ with 4.3 NH₂ and 4.3 NH per nm²"], "about": "Plane-wave PAW DFT on slabs in VASP 6.6.1, with no zero-point terms. A learned potential proposed the structures, r²SCAN+rVV10 converged them, and any other method is a single point on those. This sort of step hasn't been checked against measurements. Where 17 of our saddles' energies from the gas were set against experiments, mostly for small molecules on silicon and metals, r²SCAN+rVV10 was off by 0.38 eV on average (70% of their mean size), and too low in 16. On the same structures the error was 0.30 eV (55%) in rev-vdW-DF2, 0.28 eV (51%) in RPBE. These checks, and any counts of repeated searches, are from calculations in our DFT code, another code. On our DFT code's structures for 81 cases, VASP's barriers and energies differed from that code's by a mean 0.016 eV in r²SCAN+rVV10 (1.4% of their mean size), by 0.009 eV or less in HSE06-D3(BJ) and RPBE (under 1%), and by 0.031 eV in rev-vdW-DF2 (3%). In the 38 quickest of 64 cases that were repeated whole, r²SCAN+rVV10's values differed by a median 0.013 eV (1%). But three of those searches ended with another path or site, and had values up to fourfold, or 1.5 eV, apart. RPBE has no dispersion term, so can put a state that dispersion binds, as it does a large adsorbed molecule, far too high. The methods' agreement is therefore also counted without it."}, {"for": ["Si(100)-(2×1), with one NH₂ and one H on each dimer, and every NH₂ on the same side of the row", "α-cristobalite SiO₂(101) with 4.9 NH₂ per nm²", "β-Si₃N₄(0001) with 6.0 NH₂ and 6.0 NH per nm²"], "about": "Plane-wave PAW DFT on slabs in VASP 6.6.1, with no zero-point terms. A learned potential proposed the structures, r²SCAN+rVV10 converged them, and any other method is a single point on those. This sort of step hasn't been checked against measurements. Where 17 of our saddles' energies from the gas were set against experiments, mostly for small molecules on silicon and metals, r²SCAN+rVV10 was off by 0.38 eV on average (70% of their mean size), and too low in 16. On the same structures the error was 0.30 eV (55%) in rev-vdW-DF2, 0.28 eV (51%) in RPBE. These checks, and any counts of repeated searches, are from calculations in our DFT code, another code. On our DFT code's structures for 81 cases, VASP's barriers and energies differed from that code's by a mean 0.016 eV in r²SCAN+rVV10 (1.4% of their mean size), by 0.009 eV or less in HSE06-D3(BJ) and RPBE (under 1%), and by 0.031 eV in rev-vdW-DF2 (3%). In the 38 quickest of 64 cases that were repeated whole, r²SCAN+rVV10's values differed by a median 0.013 eV (1%). But three of those searches ended with another path or site, and had values up to fourfold, or 1.5 eV, apart. RPBE has no dispersion term, so can put a state that dispersion binds, as it does a large adsorbed molecule, far too high. The methods' agreement is therefore also counted without it. A value “on a cluster” is a hybrid's on the slab, corrected to the named method on a cluster that is cut from it, and so isn't independent of that hybrid's."}], "members": [{"member": "AlN(10-10), with one NH₂ on each top Al and one H on each top N", "r²SCAN+rVV10": -0.78, "HSE06-D3(BJ)": -0.71, "rev-vdW-DF2": -0.74, "RPBE": -0.57}, {"member": "GaN(10-10), with one NH₂ on each top Ga and one H on each top N", "r²SCAN+rVV10": -0.47, "HSE06-D3(BJ)": -0.41, "rev-vdW-DF2": -0.44, "RPBE": -0.28}, {"member": "Si(100)-(2×1), with one NH₂ and one H on each dimer, and every NH₂ on the same side of the row", "r²SCAN+rVV10": -0.59, "HSE06-D3(BJ)": -0.54, "rev-vdW-DF2": -0.57, "RPBE": -0.33}, {"member": "amorphous Si₂N₂O with 1.7 NH₂, 3.4 OH and 3.4 NH per nm²", "note": "It lies at whichever site of one amorphous patch its own search chose, so a difference from another member can be that of their sites.", "r²SCAN+rVV10": -0.62, "HSE06-D3(BJ)": -0.57, "rev-vdW-DF2": -0.58, "RPBE": -0.44}, {"member": "amorphous Si₃N₄ with 4.3 NH₂ and 4.3 NH per nm²", "note": "Its own record lists a doubt. It lies at whichever site of one amorphous patch its own search chose, so a difference from another member can be that of their sites.", "r²SCAN+rVV10": -0.66, "HSE06-D3(BJ)": -0.6, "rev-vdW-DF2": -0.62, "RPBE": -0.51}, {"member": "α-cristobalite SiO₂(101) with 4.9 NH₂ per nm²", "r²SCAN+rVV10": -0.48, "HSE06-D3(BJ)": -0.44, "rev-vdW-DF2": -0.44, "RPBE": -0.37}, {"member": "β-Si₃N₄(0001) with 6.0 NH₂ and 6.0 NH per nm²", "r²SCAN+rVV10": -0.48, "CCSD(T) on a cluster": -0.47, "HSE06-D3(BJ)": -0.41, "rev-vdW-DF2": -0.44, "RPBE": -0.33, "ωB97M-V on a cluster": -0.45}], "agreement": {"margin": 0.03, "all methods but RPBE and CCSD(T) on a cluster and ωB97M-V on a cluster": {"on_each_member's_sign": {"agree": 7, "disagree": 0}, "on_each_pair's_order": {"agree": 16, "disagree": 0, "too_close_to_tell": 5}}, "all methods": {"on_each_member's_sign": {"agree": 7, "disagree": 0}, "on_each_pair's_order": {"agree": 14, "disagree": 1, "too_close_to_tell": 6}}, "HSE06-D3(BJ) against r²SCAN+rVV10": {"on_each_member's_sign": {"agree": 7, "disagree": 0}, "on_each_pair's_order": {"agree": 16, "disagree": 0, "too_close_to_tell": 5}, "mean_difference": 0.0571, "mean_absolute_difference_as_percent_of_the_mean_size": 9.8, "mean_absolute_difference_in_changes_between_members_as_percent_of_their_mean_size": 9.8}, "rev-vdW-DF2 against r²SCAN+rVV10": {"on_each_member's_sign": {"agree": 7, "disagree": 0}, "on_each_pair's_order": {"agree": 17, "disagree": 0, "too_close_to_tell": 4}, "mean_difference": 0.0357, "mean_absolute_difference_as_percent_of_the_mean_size": 6.1, "mean_absolute_difference_in_changes_between_members_as_percent_of_their_mean_size": 5.6}, "RPBE against r²SCAN+rVV10": {"on_each_member's_sign": {"agree": 7, "disagree": 0}, "on_each_pair's_order": {"agree": 15, "disagree": 1, "too_close_to_tell": 5}, "mean_difference": 0.179, "mean_absolute_difference_as_percent_of_the_mean_size": 30.6, "mean_absolute_difference_in_changes_between_members_as_percent_of_their_mean_size": 42.7}}}]}